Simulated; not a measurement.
{"material": "ZrH on AlGaN₂(10-10)", "family": "contacts to nitride semiconductors", "design": {"semiconductor": "AlGaN2", "face": "(10-10)", "contact": "ZrH"}, "name": "ZrH on AlGaN₂(10-10)", "semiconductor": "AlGaN2", "semiconductor_face": "(10-10)", "contact": "ZrH", "contact_structure": "relaxed from COD 1540981", "contact_space_group": "P4_2/mmc", "spin": "none, so any magnetic order is left out", "terminating_element": null, "segregated_element": null, "method": "Periodic cells of alternating semiconductor and contact, each with two interfaces and its own orientation of the contact, which takes the strain. The learned potential PET-MAD chose each cell's endings and arrangement. Our DFT code then relaxed all but the semiconductor's middle in r²SCAN (PAW, 480 eV). A barrier joins r²SCAN's Fermi level to the bulk's HSE06 band edges through the electrostatic potential in that middle, with spin–orbit coupling in the valence edge. It is the named face's, and the interface energy is the mean of that face's and the opposite one's. The interface energy is against the bulk semiconductor and the strained contact, whose strain energy is the learned potential's, at the chemical potentials given, which are in the middle of any range that is left free, and against the pure element for any added atoms. That with no reservoir has each cell at the potentials that favour it least, of those that the two crystals allow with the difference between the two mixed elements held as given. A relaxation has settled once its forces are under 0.12 eV/Å and the next step promises under 0.03 eV, or once they are under 0.35 eV/Å and two steps have gained under 0.03 eV.", "check_against_measurements": {"summary": "This method failed its comparison with measurements on such contacts. Against published electron barriers of 13 contacts on GaN and AlN, it was 1.16 eV off (root mean square), though studies of n-type and p-type layers differ by more than that among themselves. Within one study, the difference between two contacts was 1.00 eV off, which is worse than the 0.42 eV of predicting none. AlGaN₂, BN, most compounds and interface energies are unchecked. That comparison came before the search was made to favour stoichiometric faces, and a rerun of most of its cases was still worse than predicting none. The calculated gaps of GaN and AlN are 3.15 and 5.61 eV, against a measured 3.43 (Liu et al., MRS Proceedings) and 6.02 (Physical Review B 82, 075208, 2010). So these values are this method's, and aren't known to be a real contact's.", "properties": {}}, "notes": ["this face is nonpolar, but the ordered crystal's two sides differ, so the barrier is one side's, and is rough, as the potential's slope in the semiconductor's middle is followed in a straight line to the face", "every interface is clean and at 0 K; the search lets the outer 3 to 4 Å of each crystal mix, which for a reactive metal can take up most or all of the contact, as that may be only 11 Å thick", "the search is short and can miss the lowest arrangement, and the barriers have no image lowering or band bending", "the k-mesh is shifted to leave out the zone's centre, so states at a band's very edge aren't sampled; a negative barrier means that the Fermi level lies in the band, and its size is rough", "VASP supplied the band edges' small steps from the k-mesh to the true extrema, and the spin–orbit shift", "the two mixed elements' chemical potentials differ as the energies of formation of AlN and GaN do, or as nearly as the contact allows", "in choosing the cells, any more or less N than a stoichiometric face has was priced at whichever end of the semiconductor's range of chemical potentials favours it least", "AlGaN₂ is an ordered crystal, which stands for the alloy with equal parts"], "caution": "Some of these results are doubtful; see the notes after them.", "electron_barrier_eV": 1.43, "hole_barrier_eV": 2.75, "hse06_band_gap_eV": 4.18, "interface_energy_J_per_m2": -1.85, "interface_energy_with_no_reservoir_J_per_m2": -1.05, "values_are": "means over the cells", "cells_without_a_result": 0, "barrier_standard_error_eV": 0.27, "barrier_standard_error_is": "from the 0.27 eV by which such a contact's cells usually scatter", "chemical_potentials_against_the_elements_eV": {"Al": -2.6, "Ga": -0.65, "N": -0.65, "Zr": -0.49, "H": -0.49}, "cells": [{"contact_face": "(100)", "contact_strains_percent": [2.6, -3.2], "area_angstrom2": 32.1, "formula": "H16Al16Ga18N39Zr16", "electron_barrier_eV": 1.43, "hole_barrier_eV": 2.75, "interface_energy_J_per_m2": -1.85, "rough_electron_barrier_at_the_opposite_face_eV": 1.17, "k_mesh": [6, 6, 1], "largest_force_eV_per_angstrom": 0.091, "relaxation_settled": true, "thickest_mixed_layer_angstrom": 1.5, "contact_atoms": 32, "contact_atoms_over_3.6_angstrom_from_the_semiconductors": 13, "structure_from_the_learned_potential": {"lattice_angstrom": [[3.145, 5.098, 0.0], [-3.145, 5.098, 0.0], [0.743, -2.544, 36.632]], "species": ["Zr", "Zr", "H", "H", "Zr", "Zr", "H", "H", "Zr", "Zr", "N", "N", "Ga", "Ga", "N", "N", "N", "N", "Al", "Al", "N", "N", "Ga", "Ga", "N", "N", "Al", "Al", "N", "N", "Ga", "Ga", "Al", "N", "Al", "N", "Ga", "N", "Ga", "N", "Al", "N", "Al", "N", "Ga", "N", "Ga", "N", "Al", "N", "Al", "N", "Ga", "N", "Ga", "N", "Al", "N", "Al", "N", "Ga", "N", "Ga", "N", "Al", "N", "Al", "N", "Ga", "N", "Ga", "N", "Al", "Al", "N", "N", "N", "N", "Ga", "Ga", "Zr", "N", "N", "Zr", "H", "Zr", "Zr", "N", "H", "Zr", "H", "H", "H", "Zr", "H", "Zr", "Zr", "H", "H", "Zr", "Zr", "H", "H", "H", "H"], "cartesian_positions_angstrom": [[1.556, 5.413, -17.848], [-1.569, 5.415, -17.83], [1.574, 4.163, -16.313], [-1.57, 4.159, -16.307], [0.003, 7.938, -16.171], [0.003, 2.839, -16.177], [-1.574, 6.574, -16.157], [1.574, 6.572, -16.167], [1.573, 5.272, -14.471], [-1.571, 5.269, -14.464], [1.571, 3.086, -14.249], [-1.574, 3.083, -14.249], [-0.001, 7.675, -13.159], [0.001, 2.577, -13.159], [0.002, 5.698, -13.116], [0.001, 0.6, -13.116], [0.0, 3.206, -11.379], [-0.001, 8.304, -11.38], [0.001, 5.096, -11.318], [0.001, 10.194, -11.318], [-1.572, 5.669, -10.436], [1.573, 5.669, -10.436], [-1.573, 7.627, -10.433], [1.572, 7.627, -10.433], [1.572, 3.205, -8.644], [-1.573, 3.204, -8.644], [1.572, 5.098, -8.604], [-1.573, 5.098, -8.604], [-0.001, 0.577, -7.719], [-0.001, 5.675, -7.718], [-0.0, 7.638, -7.712], [0.0, 2.54, -7.711], [0.001, 5.106, -5.891], [-0.001, 3.212, -5.912], [0.001, 0.008, -5.891], [-0.0, 8.309, -5.913], [-1.573, 2.55, -4.994], [1.573, 5.681, -4.994], [1.573, 2.55, -4.994], [-1.573, 5.681, -4.994], [1.573, 5.109, -3.178], [1.573, 3.217, -3.178], [-1.573, 5.109, -3.178], [-1.573, 3.217, -3.178], [0.0, 2.55, -2.27], [0.0, 0.584, -2.27], [0.0, 7.647, -2.27], [0.0, 5.681, -2.27], [0.0, 0.012, -0.454], [0.0, 8.314, -0.454], [0.0, 5.109, -0.454], [0.0, 3.217, -0.454], [1.573, 2.55, 0.454], [-1.573, 5.681, 0.454], [-1.573, 2.55, 0.454], [1.573, 5.681, 0.454], [-1.573, 5.109, 2.27], [-1.573, 3.217, 2.27], [1.573, 5.109, 2.27], [1.573, 3.217, 2.27], [0.0, 7.647, 3.178], [0.0, 5.681, 3.178], [0.0, 2.55, 3.178], [0.0, 0.584, 3.178], [0.0, 5.109, 4.994], [0.0, 3.217, 4.994], [0.0, 0.012, 4.994], [0.0, 8.314, 4.994], [-1.571, 2.554, 5.898], [1.569, 5.687, 5.896], [1.572, 2.557, 5.9], [-1.571, 5.689, 5.891], [-1.57, 5.123, 7.669], [1.57, 5.12, 7.68], [-1.57, 3.231, 7.756], [1.576, 3.23, 7.76], [-0.001, 0.637, 8.532], [-0.002, 5.703, 8.573], [0.005, 7.67, 8.651], [0.002, 2.615, 8.688], [-3.092, 5.216, 10.577], [0.037, 8.068, 10.581], [0.01, 3.106, 10.603], [-0.053, 5.347, 10.688], [-1.702, 5.985, 11.832], [-1.52, 2.687, 12.076], [1.61, 2.97, 12.09], [1.679, 5.289, 12.129], [0.023, 8.482, 13.423], [-2.796, 5.398, 13.686], [-1.189, 4.071, 13.719], [-1.21, 6.712, 13.822], [1.972, 6.797, 13.92], [0.377, 5.378, 13.919], [0.681, 3.393, 14.198], [-0.965, 7.981, 15.432], [-0.91, 2.874, 15.494], [0.59, 6.652, 15.524], [0.602, 9.33, 15.429], [0.72, 5.412, 17.192], [-2.425, 5.436, 17.122], [2.28, 4.119, 17.128], [-0.854, 4.132, 17.149], [-0.872, 6.736, 17.112], [-0.851, 1.623, 17.147]]}, "structure_relaxed_in_r2scan": {"lattice_angstrom": [[3.145, 5.098, 0.0], [-3.145, 5.098, 0.0], [0.667, -2.565, 36.557]], "species": ["Zr", "Zr", "H", "H", "Zr", "Zr", "H", "H", "Zr", "Zr", "N", "N", "Ga", "Ga", "N", "N", "N", "N", "Al", "Al", "N", "N", "Ga", "Ga", "N", "N", "Al", "Al", "N", "N", "Ga", "Ga", "Al", "N", "Al", "N", "Ga", "N", "Ga", "N", "Al", "N", "Al", "N", "Ga", "N", "Ga", "N", "Al", "N", "Al", "N", "Ga", "N", "Ga", "N", "Al", "N", "Al", "N", "Ga", "N", "Ga", "N", "Al", "N", "Al", "N", "Ga", "N", "Ga", "N", "Al", "Al", "N", "N", "N", "N", "Ga", "Ga", "Zr", "N", "N", "Zr", "H", "Zr", "Zr", "N", "H", "Zr", "H", "H", "H", "Zr", "H", "Zr", "Zr", "H", "H", "Zr", "Zr", "H", "H", "H", "H"], "cartesian_positions_angstrom": [[1.544, 5.497, -17.802], [-1.59, 5.498, -17.806], [1.571, 4.269, -16.283], [-1.58, 4.268, -16.287], [-0.002, 8.004, -16.154], [-0.002, 2.914, -16.167], [-1.583, 6.638, -16.179], [1.574, 6.637, -16.175], [1.569, 5.325, -14.493], [-1.569, 5.328, -14.498], [1.575, 3.096, -14.256], [-1.576, 3.098, -14.254], [-0.0, 7.671, -13.18], [-0.001, 2.573, -13.187], [-0.0, 5.704, -13.094], [0.0, 0.606, -13.099], [-0.0, 3.207, -11.372], [-0.0, 8.306, -11.369], [-0.0, 5.098, -11.329], [0.0, 10.198, -11.331], [-1.573, 5.674, -10.421], [1.573, 5.674, -10.421], [-1.573, 7.63, -10.451], [1.573, 7.63, -10.451], [1.572, 3.204, -8.637], [-1.573, 3.204, -8.637], [1.573, 5.1, -8.614], [-1.573, 5.1, -8.614], [-0.0, 0.579, -7.711], [-0.0, 5.676, -7.711], [-0.0, 7.639, -7.721], [-0.0, 2.541, -7.72], [0.0, 5.105, -5.897], [-0.0, 3.21, -5.907], [-0.0, 0.007, -5.896], [-0.0, 8.307, -5.907], [-1.573, 2.55, -4.994], [1.573, 5.681, -4.994], [1.573, 2.55, -4.994], [-1.573, 5.681, -4.994], [1.573, 5.109, -3.178], [1.573, 3.217, -3.178], [-1.573, 5.109, -3.178], [-1.573, 3.217, -3.178], [0.0, 2.55, -2.27], [0.0, 0.584, -2.27], [0.0, 7.647, -2.27], [0.0, 5.681, -2.27], [0.0, 0.012, -0.454], [0.0, 8.314, -0.454], [0.0, 5.109, -0.454], [0.0, 3.217, -0.454], [1.573, 2.55, 0.454], [-1.573, 5.681, 0.454], [-1.573, 2.55, 0.454], [1.573, 5.681, 0.454], [-1.573, 5.109, 2.27], [-1.573, 3.217, 2.27], [1.573, 5.109, 2.27], [1.573, 3.217, 2.27], [0.0, 7.647, 3.178], [0.0, 5.681, 3.178], [0.0, 2.55, 3.178], [0.0, 0.584, 3.178], [0.0, 5.109, 4.994], [0.0, 3.217, 4.994], [0.0, 0.012, 4.994], [0.0, 8.314, 4.994], [-1.57, 2.551, 5.914], [1.57, 5.688, 5.883], [1.572, 2.554, 5.914], [-1.57, 5.689, 5.88], [-1.562, 5.113, 7.68], [1.572, 5.119, 7.689], [-1.561, 3.222, 7.746], [1.587, 3.227, 7.746], [0.007, 0.629, 8.526], [0.001, 5.684, 8.572], [0.013, 7.637, 8.645], [0.018, 2.604, 8.701], [-3.087, 5.121, 10.565], [0.066, 8.031, 10.556], [0.038, 3.14, 10.566], [-0.073, 5.358, 10.747], [-1.738, 6.02, 11.741], [-1.494, 2.747, 12.044], [1.609, 2.946, 12.122], [1.708, 5.32, 12.079], [0.042, 8.488, 13.37], [-2.798, 5.395, 13.661], [-1.197, 4.119, 13.723], [-1.241, 6.729, 13.849], [1.974, 6.82, 13.869], [0.405, 5.419, 13.864], [0.654, 3.426, 14.059], [-1.056, 8.032, 15.426], [-0.991, 2.899, 15.458], [0.505, 6.694, 15.482], [0.528, 9.381, 15.43], [0.606, 5.475, 17.197], [-2.534, 5.487, 17.129], [2.173, 4.171, 17.094], [-0.965, 4.174, 17.088], [-0.972, 6.788, 17.104], [-0.961, 1.679, 17.108]]}}], "notes_on_the_results": {"notes": ["in cell 1 the two interfaces together hold much more N than the semiconductor's formula gives, as the search could add and remove atoms; a real contact with less N to draw on could have another barrier", "in its cell the two crystals have mixed, so the interface isn't abrupt: the barrier there is that of the mixed layer found, and not of the contact's own crystal and face, and the interface energy includes the heat of that reaction, as far as this thin cell and short search let it go", "the search could add or remove atoms at the chemical potentials given, as if from a reservoir, and the interface energy includes what that gained; had the two crystals been their only source, with pure elements left over or the alloy's proportions shifted, the same cells would give −1.05 J/m², or less if those elements reacted in turn"]}, "run_times": ["structure search with the learned potential PET-MAD, 3 runs (105 to 207 atoms): 471 to 1,175 s each on 16 vCPUs (AMD EPYC).", "r²SCAN relaxation in our DFT code (105 atoms): 332 s on 16 vCPUs (Intel Xeon).", "r²SCAN single point in our DFT code (105 atoms): 177 s on 16 vCPUs (AMD EPYC)."]}